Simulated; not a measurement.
{"formula": "NiMn2O6", "space_group": "C2/m", "property": "one free layer's structure and bands, and the energy to peel it off the crystal", "method": {"name": "r²SCAN+U+rVV10 (U = 2.4 eV on Ni and 1.7 eV on Mn), with HSE06 for the gap that is marked so", "program": "dft", "known_error": "Layers with moments or a Hubbard U are all but untested against measurement, and in our tests of r²SCAN+rVV10 on others its exfoliation energies lay within the wide scatter of measurements for three crystals and 35% under the one measurement for a fourth, the gaps of 11 monolayers were on average a fifth narrower than tunnelling spectra give on a substrate (which itself narrows them), and the ionisation energies of three dichalcogenides were within 0.15 eV of the usual values on a substrate, so that with the narrow gaps their affinities came out 0.4 to 0.6 eV too large, while wide-gap BN's ionisation energy was 1.5 eV too small. Those tests were all without HSE06."}, "notes": ["Here k is in the reciprocal vectors of the layer's cell.", "The layer's gap and levels depend on the Hubbard U, and on the program: in our tests on three such layers, two programs' gaps differed by 0.03 to 0.5 eV.", "The layer's values leave out spin–orbit coupling.", "The free layer keeps the order of spins that it has within the crystal, and no other was tried.", "The shortest contact between the crystal's layers is O–O.", "The layer was relaxed with about 14 Å of vacuum between its images, keeping its symmetry, and wasn't tested for distortions or unstable vibrations. Its cell is converged to about 0.3% by its stress, with any steps made between relaxations in fixed cells.", "The space group and the ground state are the bulk crystal's, as are the sizes of the errors in the later notes, though their warnings about the method hold for the layer too.", "The remaining notes are on the crystal's structure and ground state.", "In our tests on oxides, the gap in r²SCAN with a U missed measured ones by 0.5 eV on average, and was about as often too wide as too narrow.", "r²SCAN+U+rVV10 can choose the wrong magnetic order, or give one to a crystal that really has none."], "caution": "Some of these results are doubtful; see the notes after them.", "structure": {"free_layer": {"layer_group_in_its_standard_setting": "p-31m", "cell": {"a": 4.897, "b": 4.897, "gamma": 120.0}, "columns": ["element", "x", "y", "height_Å", "moment_within_its_sphere_μB"], "atoms": [["Ni", 0.0, 0.0, 0.0, 0.18], ["Mn", 0.3333, 0.6667, 0.0, 2.66], ["Mn", 0.6667, 0.3333, 0.0, 2.66], ["O", 0.0, 0.3285, -0.951, -0.05], ["O", 0.3285, 0.0, -0.951, -0.05], ["O", 0.6715, 0.6715, -0.951, -0.05], ["O", 0.0, 0.6715, 0.951, -0.05], ["O", 0.3285, 0.3285, 0.951, -0.05], ["O", 0.6715, 0.0, 0.951, -0.05]], "relaxed_in": "r²SCAN+U+rVV10 (U = 2.4 eV on Ni and 1.7 eV on Mn)"}, "bulk_crystal": {"cell": {"a": 4.906, "b": 8.498, "c": 8.946, "beta": 100.5}, "sites": [["Ni", "2a", 0, 0, 0], ["Ni", "2d", 0, 0.5, 0.5], ["Mn", "4g", 0, 0.3334, 0], ["Mn", "4h", 0, 0.1666, 0.5], ["O", "4i", 0.1355, 0, 0.3925], ["O", "4i", 0.2925, 0, 0.8923], ["O", "8j", 0.1285, 0.3357, 0.3922], ["O", "8j", 0.1999, 0.1644, 0.1077]], "relaxed_in": "r²SCAN+U+rVV10 (U = 2.4 eV on Ni and 1.7 eV on Mn)", "starting_structure": "a calculated one from the Alexandria database"}}, "values": {"exfoliation_energy_meV_per_Å2": 21.7, "exfoliation_energy_meV_per_atom": 50, "layer_band_gap_eV": 2.12, "layer_gap_is_direct": null, "layer_least_direct_gap_within_one_spin_eV": 2.17, "layer_least_direct_gap_at": "M", "layer_band_gap_hse06_eV": 3.29, "layer_ionisation_energy_eV": 8.93, "layer_electron_affinity_eV": 6.81, "layer_magnetic_order": "ferromagnetic", "layer_net_moment_μB_per_formula_unit": 6.0, "layer_thickness_between_outermost_nuclei_Å": 1.9, "layer_strain_when_freed_percent": -0.2, "layer_spacing_in_the_crystal_Å": 4.4, "shortest_contact_between_layers_Å": 2.97}, "ground_state": {"method": "r²SCAN+U+rVV10", "program": "dft", "energy_above_hull_meV_per_atom": 146, "magnetic_order": "ferromagnetic", "kind_of_order_is_decided_in_this_method": false}, "notes_on_the_results": {"notes": ["The layer's gap comes out indirect, with its valence top at M and its conduction bottom at a point near k = (0.31, 0.24), but by under 0.1 eV, too little for the method to settle.", "In HSE06, by the DFT code, at the same positions and without spin–orbit coupling, the layer's gap is 3.29 eV. If this gap lies between the filled and the empty d levels of Ni, HSE06 may overstate it, since in pyrite it sets such levels over 1 eV farther apart than GW does (Zhang and Jiang, 2021, Front. Chem. 9, 747972). The crystal's gap in HSE06 is 2.69 eV.", "The remaining notes are on the crystal's structure and ground state.", "The crystal's relaxation began in space group Cmce with 18 atoms in the primitive cell, and didn't keep that symmetry.", "Another structure of this formula, one built by analogy with a form of NiV₂O₆, in space group P-1, lies 25 meV per atom below the crystal."]}, "run_times": {"this_property": ["r²SCAN+U+rVV10 single point, 7 runs (spin-polarised): from 12 s (18 atoms, 15 k-points, cell with vacuum) to 60 s (36 atoms, 60 k-points) on 16 vCPUs, summing to 4.7 min.", "r²SCAN+U+rVV10 single point (9 atoms, 25 k-points, spin-polarised, cell with vacuum): 10 s on 4 vCPUs (AMD EPYC).", "r²SCAN+U+rVV10 relaxation in a fixed cell, 8 runs (18 atoms, 15 k-points, spin-polarised, cell with vacuum): from 11 s to 20 s (both of those: 4 steps) on 16 vCPUs (AMD EPYC), summing to 1.9 min.", "r²SCAN+U+rVV10 single point with band energies, 2 runs (9 atoms, 25 k-points, spin-polarised, cell with vacuum): 6 s (bands at 30 k-points) and 12 s (bands at 33 k-points) on 16 vCPUs (AMD EPYC).", "HSE06 single point with band energies, 2 runs (spin-polarised): 41 s (9 atoms, 48 k-points, bands at 4 k-points) and 43 s (18 atoms, 45 k-points, bands at 6 k-points) on 16 vCPUs (AMD EPYC).", "Together these used 2.2 vCPU-hours."]}}